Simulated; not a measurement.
{"formula": "HfMnSb2", "space_group": "P-3m1", "property": "dilute substitutional solute", "of": {"solute": "Si"}, "method": {"name": "r²SCAN supercell, relaxed in a fixed cell and corrected for its strain", "program": "dft", "known_error": "In pure non-magnetic metals, plain r²SCAN missed 22 measured heats of solution by 0.13 eV on average and up to 0.5, 32 changes of volume by 0.6 Å³ and up to 3.8, with transition metals' the worst, and 18 bindings with a vacancy by 0.07 eV and up to 0.2, and all three heats at saturation were 0.3 to 0.7 eV too high; no compound was checked; no magnet was checked in this functional."}, "notes": ["One atom of Si took the place of one of Sb or Mn or Hf in a ferromagnetic supercell of 48 atoms that repeats every 10.4 Å, and the atoms were relaxed in the fixed cell. Each of three unlike sites was calculated.", "The values leave out spin–orbit coupling.", "The remaining notes are on the crystal's structure and ground state.", "r²SCAN can give a metal moments that are too large, or that the real one lacks, and can choose the wrong order."], "structure": {"cell": {"a": 4.076, "c": 6.513}, "sites": [["Hf", "1a", 0, 0, 0], ["Mn", "1b", 0, 0, 0.5], ["Sb", "2d", "1/3", "2/3", 0.2636]], "relaxed_in": "r²SCAN", "starting_structure": "a calculated one from the Materials Cloud three-dimensional crystals database, as copied in the data set Massive Atomic Diversity"}, "values": {"replaces": "Sb", "heat_of_solution_from_its_element_eV": 0.16, "chemical_potential_of_the_replaced_atom_for_that_heat_from_its_element_eV": -0.52, "heat_of_solution_at_saturation_eV": 1.2, "change_of_volume_Å3_per_solute_atom": -10.3}, "ground_state": {"method": "r²SCAN", "program": "dft", "energy_above_hull_meV_per_atom": 0, "magnetic_order": "ferromagnetic"}, "notes_on_the_results": {"notes": ["Its heat of solution on Sb is 0.16 eV, counted from Si (space group Fd-3m). That is for the growth of the host that favours the solute most, with a chemical potential, counted from the element at 0 K, of −0.52 eV for Sb, in equilibrium with elemental Mn and solid HfSb from the Materials Project. The heat would be 1.62 eV on Mn and 1.97 eV on Hf, in the growth that favours each. So those differences needn't be site preferences. The Si prefers the site of Sb to that of Mn by 1.81 eV where the host is grown poorest in Sb, and the site of Sb to that of Mn by 1.05 eV where it is poorest in Mn or Hf. At saturation the heat on Sb is 1.20 eV, with chemical potentials, counted from the elements at 0 K, of −0.63 eV for Si and −0.11 eV for Sb, in equilibrium with solid MnSb from the Materials Project, solid Hf₅Sb₉ from the Materials Project and solid HfMnSi from the Materials Project. The higher the heat at saturation, the less dissolves.", "With the Si on Sb, relaxing moves the nearest atoms: 3 Mn by 0.20 Å inwards; 3 Hf by 0.12 Å inwards. The Si ends 0.08 Å off the site, and as nearest neighbours has 3 Mn at 2.66 Å and 3 Hf at 2.74 Å. By the cell's stress and the host's bulk modulus, each atom of Si would shrink the crystal by 10.3 Å³, or 44% of a mean atom's volume. For the fixed cell's strain, 0.01 eV has been taken off its energy there. The Si has next to no moment. It leaves the crystal's net moment as it is.", "On Mn the Si would change the volume by −1.2 Å³, and has 6 Sb at 2.82 Å and 2 Hf at 3.22 Å. On Hf it would change the volume by +1.6 Å³, and has 6 Sb at 2.86 Å and 2 Mn at 3.14 Å.", "No site between the atoms was calculated. Each cell was relaxed again after the Si had been pushed 0.3 Å off its place, so that no symmetry could hold it. That gained no more than 0.02 eV. A lower form may still have been missed. Zero-point motion and the entropy of vibrations are left out."]}, "run_times": {"this_property": ["Choice of a supercell: 3 s on 16 vCPUs (Intel Xeon).", "r²SCAN single point, 6 runs (spin-polarised): from 32 s (4 atoms, 1,344 k-points) to 2.6 min (48 atoms, 112 k-points) on 16 vCPUs (AMD EPYC), summing to 8.9 min.", "r²SCAN relaxation in a fixed cell, 9 runs (48 atoms, 3×3×3 k-mesh, spin-polarised): from 52 s (5 steps) to 7.3 min (7 steps) on 16 vCPUs, summing to 23 min.", "Together these used 8.5 vCPU-hours.", "Its runs, timed or not, include those on the perfect crystal, but not any shared ones behind its elements' energies and its competing phases."]}}